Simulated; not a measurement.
{"formula": "Hf2TiPd4Sb4", "space_group": "Pm", "property": "band gap", "method": {"name": "HSE06, without phonons or spin–orbit coupling", "program": "dft", "known_error": "In our tests HSE06 closed several narrow gaps, of up to 0.3 eV, and an optical one of 0.75 eV. A zero can also be false where the real crystal has a lower symmetry."}, "notes": ["The run keeps the crystal's symmetry, so it could miss a gap that needs orbitals or charges to order."], "caution": "The crystal's structure or ground state is in some doubt; see the notes after the results.", "structure": {"cell": {"a": 6.775, "b": 4.131, "c": 7.939, "beta": 90.6}, "sites": [["Hf", "1a", 0, 0, 0], ["Hf", "1b", 0.0847, 0.5, 0.4005], ["Ti", "1a", 0.5147, 0, 0.9014], ["Pd", "1a", 0.3924, 0, 0.2693], ["Pd", "1a", 0.9275, 0, 0.6368], ["Pd", "1b", 0.1654, 0.5, 0.7638], ["Pd", "1b", 0.702, 0.5, 0.1294], ["Sb", "1a", 0.3345, 0, 0.594], ["Sb", "1a", 0.7892, 0, 0.3246], ["Sb", "1b", 0.2972, 0.5, 0.0767], ["Sb", "1b", 0.759, 0.5, 0.7965]], "relaxed_in": "r²SCAN", "starting_structure": "a calculated one from the Open Quantum Materials Database"}, "values": {"band_gap_eV": 0.0, "sizes_of_the_largest_moments_within_atomic_spheres_μB": {"Ti": 0.63}}, "ground_state": {"method": "r²SCAN", "program": "dft", "energy_above_hull_meV_per_atom": 91, "band_gap_eV": 0.0, "band_gap_with_spin_orbit_eV": 0.0, "magnetic_order": "antiferromagnetic", "kind_of_order_is_decided_in_this_method": false}, "notes_on_the_results": {"notes": ["The remaining notes are on the crystal's structure and ground state.", "The magnetic order is undecided, since the lowest states are too close to rank with confidence. Only some starts reach its moments, and DFT often gives such a metal moments that the real one lacks, so this one's may not be real."]}, "run_times": {"this_property": ["HSE06 single point with band energies (22 atoms, 36 k-points, bands at 12 k-points, spin-polarised): 4.2 min on 32 vCPUs (AMD EPYC)."]}}